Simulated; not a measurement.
{"formula": "Cu2MgSiTeSe3", "space_group": "Cm", "property": "point defect", "of": {"defect": "Li on Mg's site"}, "method": {"name": "r²SCAN supercell at one k-point, searched from several starting structures in PBEsol, corrected for its size, and set against HSE06's band edges", "program": "VASP 6.6.1, with our DFT code for the band edges and the permittivity, and pydefect 0.10.1 for the correction", "known_error": "Twenty-four acceptors' levels were 0.26 eV from measured ones on average, and mostly too deep; formation energies were 0.5 eV off for Schottky and Frenkel pairs, nearly all in halides, and a like calculation of neutral oxygen vacancies was 0.8 eV off."}, "notes": ["Charges from +1 to −1 were calculated, in a supercell of 48 atoms whose images lie 10.7 Å apart. There, at one mean-value k-point, away from Γ, VASP relaxed seven defect structures with PBEsol, and then, with r²SCAN, the best at each charge that the defect held. A relaxation stops, often at its first step in the second functional, once it is predicted to gain under 4 meV more in the first or 8 meV in the second, and that gain is counted. One that runs out of steps may have up to 50 meV left. The size correction (after Kumagai and Oba) uses a static permittivity of 9.5 to 10.0 by axis.", "Only the nearest neighbours are listed, so longer bonds may be left out.", "The remaining notes are on the crystal's structure and ground state.", "r²SCAN puts Cu's and Ag's filled d levels too high, so such a compound's gap is typically 0.6 to 1.1 eV too narrow, and can close."], "caution": "Some of these results are doubtful; see the notes after them.", "values": {"host_band_gap_eV": 1.78, "stable_charges": [0, -1], "transition_levels": [{"charges": "0/-1", "above_valence_band_eV": 0.08, "below_conduction_band_eV": 1.7, "kind": "shallow acceptor"}], "formation_energy_with_fermi_level_at_valence_band_top_eV": {"0": 0.46, "-1": 0.54}, "formation_energy_with_fermi_level_in_mid_gap_eV": -0.34, "growth_for_these_energies": {"favours_the_defect": "most", "chemical_potentials_from_elements_at_0_K_eV": {"Li": -1.95, "Mg": -2.38}, "in_equilibrium_with": ["the phases into which the crystal would decompose, in its place", "solid Cu₄Si from our own calculations", "solid Cu₃SiSe₄ from OQMD", "solid Mg₂SiSe₄ from the Materials Project", "solid SiSe₂ (structure by analogy)", "solid Li₂MgSiSe₄ from Alexandria"]}}, "structure": {"cell": {"a": 8.221, "b": 8.182, "c": 6.846, "beta": 125.95}, "sites": [["Cu", "4b", 0, 0.2374, 0], ["Mg", "2a", 0.4959, 0, 0.4671], ["Si", "2a", 0.9797, 0, 0.4823], ["Te", "2a", 0.3571, 0, 0.7535], ["Se", "2a", 0.885, 0, 0.7397], ["Se", "4b", 0.3611, 0.2746, 0.2292]], "relaxed_in": "r²SCAN", "starting_structure": "a calculated one from the Open Quantum Materials Database"}, "ground_state": {"method": "r²SCAN", "program": "our DFT code", "energy_above_hull_meV_per_atom": 49, "magnetic_order": "none"}, "notes_on_the_results": {"notes": ["Aligned by the mean electrostatic potential, HSE06's valence-band top lies 0.58 eV below r²SCAN's, and its conduction-band bottom 0.08 eV above r²SCAN's, whose gap is 1.12 eV with the supercell's settings. These values leave out spin–orbit coupling, which narrows the ground state's gap by 0.04 eV. Unless it is said below, a deep level stays put while those edges move, so its depth changes by that edge's shift.", "The level (0/−1) is shallow: no deeper state of its hole was found by a search that began in PBEsol, and a hydrogen-like model with a calculated band mass of 0.56 free-electron masses binds it by roughly 0.08 eV.", "At a charge of −1, it has 3 Se at 2.53 to 2.57 Å and 1 Te at 2.75 Å, where Mg had 3 Se at 2.60 Å and 1 Te at 2.79 Å.", "These energies put the crystal 49 meV per atom above its competing phases of other formulas, so it is taken as level with them, which narrows the chemical potentials' range or fixes them.", "With the Fermi level less than 1.23 eV below the conduction-band bottom its energy is below zero, so it would form until it had pushed the Fermi level back."]}, "run_times": {"this_property": ["Our DFT code, r²SCAN single point (8 atoms, 60 k-points): 10 s on 4 vCPUs (AMD EPYC).", "Our DFT code, HSE06 single point with band energies (8 atoms, 75 k-points, bands at 4 k-points): 1.7 min on 16 vCPUs (AMD EPYC).", "Our DFT code, r²SCAN single point with band energies (8 atoms, 5×5×5 k-mesh, bands at 4 k-points): 16 s on 4 vCPUs (AMD EPYC).", "Our DFT code, r²SCAN DFPT Γ-point phonons, permittivity and Born charges with their ground state (8 atoms, 128 k-points, 432-point k-mesh for the density and further k-points of its own for the field's response): 2.3 min on 16 vCPUs (AMD EPYC).", "pydefect, finite-size charge corrections, 6 runs: 3 to 5 s each on 4 vCPUs (Intel Xeon), summing to 23 s.", "Its runs, timed or not, include those on the perfect crystal, and any on an element, but not those behind its hull of competing phases."]}}